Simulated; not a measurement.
{"formula": "Sc2MgO", "space_group": "R-3m", "property": "surface energy and work function", "of": {"face": "(0 0 0 1)", "terminations": ["Sc, with O at 1.21 Å beneath it as cut", "Mg, with Sc at 2.61 Å beneath it as cut"]}, "method": {"name": "r²SCAN on a slab", "program": "dft", "known_error": "In our r²SCAN tests, work functions were 0.2 eV too low on average and up to 0.7 (37 faces of 16 crystals), and five elements' mean surface energies within 21% of measurement; compounds' are untested."}, "notes": ["The surface stress is rough: in our test on one face of a metal, it went from 0.8 to 1.9 N/m with the mesh and the thickness.", "The cut breaks 33.2 Sc–Mg (3.21 Å) bonds per nm², for the two new faces together.", "The slab's two sides differ, so its energy and stress are their means, and any pair of numbers is in the order of the terminations.", "The slab is bare and stoichiometric. A learned potential (PET-OMat) chose its cut and starting positions, from which r²SCAN relaxed it, with its middle held. A reconstruction may have been missed, and no other thickness was tried."], "structure": {"cell": {"a": 3.229, "c": 22.915}, "sites": [["Sc", "6c", 0, 0, 0.2194], ["Mg", "3a", 0, 0, 0], ["O", "3b", 0, 0, 0.5]], "relaxed_in": "r²SCAN", "starting_structure": "a calculated one from the Alexandria database", "slab": {"atoms": 8, "thickness_A": 15.3, "surface_cell": {"a": 3.23, "b": 3.23, "gamma": 120.0}}}, "values": {"mean_surface_energy_J_per_m2": 1.25, "work_function_eV": [4.34, 3.84], "mean_tensile_surface_stress_averaged_over_directions_N_per_m": 0.9, "outer_atoms_move_out_from_slab_middle_A": [{"Sc": 0.04}, {"Mg": -0.04}]}, "ground_state": {"method": "r²SCAN", "program": "dft", "energy_above_hull_meV_per_atom": 60, "magnetic_order": "none"}, "run_times": {"this_property": ["The learned potential PET-OMat, first guess at the structure, which DFT may not use (4 atoms): 9 s on 4 vCPUs (AMD EPYC).", "The learned potential PET-OMat, screening and relaxations of candidate slabs, 3 runs (at most 112 atoms): from 20 s (1 face) to 2.1 min (13 faces) on 16 vCPUs (AMD EPYC), summing to 3.1 min.", "r²SCAN relaxation in a fixed cell, 2 runs (cell with vacuum, 5 steps): 9 s (8 atoms, 144 k-points) and 59 s (24 atoms, 60 k-points) on 4 vCPUs (AMD EPYC 9R45).", "r²SCAN relaxation in a fixed cell, 2 runs (cell with vacuum, 5 steps): 39 s (24 atoms, 60 k-points) and 87 s (48 atoms, 36 k-points) on 16 vCPUs (AMD EPYC).", "r²SCAN single point, 4 runs: from 11 s (8 atoms, 289 k-points, cell with vacuum) to 2.8 min (48 atoms, 68 k-points, cell with vacuum) on 4 vCPUs, summing to 6.0 min.", "r²SCAN single point, 2 runs: 26 s (8 atoms, 1,632 k-points) and 64 s (24 atoms, 119 k-points, cell with vacuum) on 16 vCPUs.", "r²SCAN single point, 2 runs (4 atoms): 13 s (2,601 k-points) and 58 s (3,094 k-points) on 4 vCPUs.", "Together these used 2.3 vCPU-hours.", "These runs were for 4 cuts of its faces together."]}}